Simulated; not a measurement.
{"series": "AlN with n Mg on cation sites and n Zr on cation sites, in a cell of 48 formula units, as a film at -2% strain", "what_changes": "the number n", "about": "These values are gathered from the members' own records, and the series may have further members that aren't given here. A pair of members is compared in the methods that have both. The methods disagree on it if two put it in opposite orders, each by more than any stated margin, and it's otherwise too close to tell if one is within that margin. Signs are counted likewise. A percentage is null where the mean size is within the margin. Agreement between methods doesn't show that they're right.", "quantities": [{"quantity": "the wurtzite phase's gap, in eV", "methods_and_checks": ["DFT, from structures that the learned potential PET-MAD proposed. Each semilocal functional has its own relaxations, and any other method is a single point on those of r²SCAN+rVV10. A film is a bulk cell, strained from its own composition's stress-free wurtzite phase. The gap counts a defect's level. The nearest checks against measurements follow. The HSE06 gap, against AlScN, AlBN, AlYN and ZnMgO films: 12% off on 13 values (mark 10%); the changes are 39% off; 7 of 8 go the right way. This missed our marks."], "members": [{"member": "n = 0 (Al48N48)", "r²SCAN+rVV10": 5.27, "r²SCAN": 5.27, "PBEsol": 4.45, "LDA": 4.77, "HSE06": 6.02, "G₀W₀@r²SCAN": 6.83}, {"member": "n = 4 (Al40Mg4Zr4N48)", "r²SCAN+rVV10": 3.01, "r²SCAN": 3.02, "PBEsol": 2.6, "LDA": 2.59, "HSE06": 3.79}, {"member": "n = 8 (Al32Mg8Zr8N48)", "r²SCAN+rVV10": 2.44, "r²SCAN": 2.45, "PBEsol": 2.06, "LDA": 2.05, "HSE06": 3.22}], "agreement": {"margin": 0.03, "all methods": {"on_each_member's_sign": {"agree": 3, "disagree": 0}, "on_each_pair's_order": {"agree": 3, "disagree": 0}}, "r²SCAN against r²SCAN+rVV10": {"on_each_member's_sign": {"agree": 3, "disagree": 0}, "on_each_pair's_order": {"agree": 3, "disagree": 0}, "mean_difference": 0.00667, "mean_absolute_difference_as_percent_of_the_mean_size": 0.2, "mean_absolute_difference_in_changes_between_members_as_percent_of_their_mean_size": 0.4}, "PBEsol against r²SCAN+rVV10": {"on_each_member's_sign": {"agree": 3, "disagree": 0}, "on_each_pair's_order": {"agree": 3, "disagree": 0}, "mean_difference": -0.537, "mean_absolute_difference_as_percent_of_the_mean_size": 15.0, "mean_absolute_difference_in_changes_between_members_as_percent_of_their_mean_size": 15.5}, "LDA against r²SCAN+rVV10": {"on_each_member's_sign": {"agree": 3, "disagree": 0}, "on_each_pair's_order": {"agree": 3, "disagree": 0}, "mean_difference": -0.437, "mean_absolute_difference_as_percent_of_the_mean_size": 12.2, "mean_absolute_difference_in_changes_between_members_as_percent_of_their_mean_size": 3.9}, "HSE06 against r²SCAN+rVV10": {"on_each_member's_sign": {"agree": 3, "disagree": 0}, "on_each_pair's_order": {"agree": 3, "disagree": 0}, "mean_difference": 0.77, "mean_absolute_difference_as_percent_of_the_mean_size": 21.5, "mean_absolute_difference_in_changes_between_members_as_percent_of_their_mean_size": 1.1}}}, {"quantity": "the barrier to uniform reversal by the layered hexagonal structure, in meV per formula unit", "methods_and_checks": ["DFT, from structures that the learned potential PET-MAD proposed. Each semilocal functional has its own relaxations, and any other method is a single point on those of r²SCAN+rVV10. A film is a bulk cell, strained from its own composition's stress-free wurtzite phase. A barrier is its top over the starting state, so it leaves out the larger climb from any lower structure on the way. Barriers have no measured values. The nearest checks against measurements follow, for r²SCAN+rVV10. The steepest slope of a uniform reversal's energy against its polarisation, in stress-free cells, against alloy films' coercive fields: 4.0 times as large on 9 values (mark 50%). This missed our marks. In clamped AlScN it's 6 times. Films switch by nuclei and moving walls. That slope's relative changes, against those of coercive fields: the changes are 39% off; 12 of 14 go the right way. This met our marks."], "members": [{"member": "n = 0 (Al48N48)", "r²SCAN+rVV10": 609.6, "r²SCAN": 611.4, "PBEsol": 567.5, "LDA": 583.8, "HSE06": 603.5, "RPA@r²SCAN": 605.1}, {"member": "n = 4 (Al40Mg4Zr4N48)", "r²SCAN+rVV10": 473.9, "r²SCAN": 475.3, "PBEsol": 436.2, "LDA": 446.2, "HSE06": 465.8}, {"member": "n = 8 (Al32Mg8Zr8N48)", "r²SCAN+rVV10": 396.4, "r²SCAN": 400.9, "PBEsol": 357.4, "LDA": 362.2, "HSE06": 387.7}], "agreement": {"margin": 2.0, "all methods": {"on_each_member's_sign": {"agree": 3, "disagree": 0}, "on_each_pair's_order": {"agree": 3, "disagree": 0}}, "r²SCAN against r²SCAN+rVV10": {"on_each_member's_sign": {"agree": 3, "disagree": 0}, "on_each_pair's_order": {"agree": 3, "disagree": 0}, "mean_difference": 2.57, "mean_absolute_difference_as_percent_of_the_mean_size": 0.5, "mean_absolute_difference_in_changes_between_members_as_percent_of_their_mean_size": 1.5}, "PBEsol against r²SCAN+rVV10": {"on_each_member's_sign": {"agree": 3, "disagree": 0}, "on_each_pair's_order": {"agree": 3, "disagree": 0}, "mean_difference": -39.6, "mean_absolute_difference_as_percent_of_the_mean_size": 8.0, "mean_absolute_difference_in_changes_between_members_as_percent_of_their_mean_size": 2.1}, "LDA against r²SCAN+rVV10": {"on_each_member's_sign": {"agree": 3, "disagree": 0}, "on_each_pair's_order": {"agree": 3, "disagree": 0}, "mean_difference": -29.2, "mean_absolute_difference_as_percent_of_the_mean_size": 5.9, "mean_absolute_difference_in_changes_between_members_as_percent_of_their_mean_size": 3.9}, "HSE06 against r²SCAN+rVV10": {"on_each_member's_sign": {"agree": 3, "disagree": 0}, "on_each_pair's_order": {"agree": 3, "disagree": 0}, "mean_difference": -7.63, "mean_absolute_difference_as_percent_of_the_mean_size": 1.5, "mean_absolute_difference_in_changes_between_members_as_percent_of_their_mean_size": 1.2}}}, {"quantity": "the barrier on the lowest free path found, in meV per formula unit", "methods_and_checks": ["DFT, from structures that the learned potential PET-MAD proposed. Each semilocal functional has its own relaxations, and any other method is a single point on those of r²SCAN+rVV10. A film is a bulk cell, strained from its own composition's stress-free wurtzite phase. A barrier is its top over the starting state, so it leaves out the larger climb from any lower structure on the way. On a free path the rows of atoms needn't reverse in step, so its barrier depends on the cell's size. The main method is r²SCAN+rVV10. The other methods have only the saddle that is highest in the main one. Barriers have no measured values. The nearest checks against measurements follow, for r²SCAN+rVV10. The steepest slope of a uniform reversal's energy against its polarisation, in stress-free cells, against alloy films' coercive fields: 4.0 times as large on 9 values (mark 50%). This missed our marks. In clamped AlScN it's 6 times. Films switch by nuclei and moving walls. That slope's relative changes, against those of coercive fields: the changes are 39% off; 12 of 14 go the right way. This met our marks."], "members": [{"member": "n = 0 (Al48N48)", "r²SCAN+rVV10": 106.1, "r²SCAN": 101.7, "PBEsol": 104.1, "LDA": 108.2, "HSE06": 102.7}, {"member": "n = 4 (Al40Mg4Zr4N48)", "r²SCAN+rVV10": 89.7, "r²SCAN": 85.6, "PBEsol": 88.5, "LDA": 92.1, "HSE06": 86.0}, {"member": "n = 8 (Al32Mg8Zr8N48)", "r²SCAN+rVV10": 70.9, "r²SCAN": 66.4, "PBEsol": 69.0, "LDA": 72.9, "HSE06": 65.9}], "agreement": {"margin": 2.0, "all methods": {"on_each_member's_sign": {"agree": 3, "disagree": 0}, "on_each_pair's_order": {"agree": 3, "disagree": 0}}, "r²SCAN against r²SCAN+rVV10": {"on_each_member's_sign": {"agree": 3, "disagree": 0}, "on_each_pair's_order": {"agree": 3, "disagree": 0}, "mean_difference": -4.33, "mean_absolute_difference_as_percent_of_the_mean_size": 4.9, "mean_absolute_difference_in_changes_between_members_as_percent_of_their_mean_size": 1.1}, "PBEsol against r²SCAN+rVV10": {"on_each_member's_sign": {"agree": 3, "disagree": 0}, "on_each_pair's_order": {"agree": 3, "disagree": 0}, "mean_difference": -1.7, "mean_absolute_difference_as_percent_of_the_mean_size": 1.9, "mean_absolute_difference_in_changes_between_members_as_percent_of_their_mean_size": 2.3}, "LDA against r²SCAN+rVV10": {"on_each_member's_sign": {"agree": 3, "disagree": 0}, "on_each_pair's_order": {"agree": 3, "disagree": 0}, "mean_difference": 2.17, "mean_absolute_difference_as_percent_of_the_mean_size": 2.4, "mean_absolute_difference_in_changes_between_members_as_percent_of_their_mean_size": 1.1}, "HSE06 against r²SCAN+rVV10": {"on_each_member's_sign": {"agree": 3, "disagree": 0}, "on_each_pair's_order": {"agree": 3, "disagree": 0}, "mean_difference": -4.03, "mean_absolute_difference_as_percent_of_the_mean_size": 4.5, "mean_absolute_difference_in_changes_between_members_as_percent_of_their_mean_size": 4.5}}}, {"quantity": "the polarisation that reverses by the layered hexagonal structure, in μC/cm²", "methods_and_checks": ["DFT, from structures that the learned potential PET-MAD proposed. Each semilocal functional has its own relaxations, and any other method is a single point on those of r²SCAN+rVV10. A film is a bulk cell, strained from its own composition's stress-free wurtzite phase. The nearest checks against measurements follow, for r²SCAN+rVV10. The polarisation, against the remanent one of AlScN, AlBN, AlYN, AlGdN, GaScN and ZnMgO films: 7% off on 15 values (mark 10%); the changes are 37% off; 6 of 6 go the right way. This met our marks."], "members": [{"member": "n = 0 (Al48N48)", "r²SCAN+rVV10": 144.7, "r²SCAN": 144.4, "PBEsol": 143.8, "LDA": 146.3}, {"member": "n = 4 (Al40Mg4Zr4N48)", "r²SCAN+rVV10": 134.8, "r²SCAN": 134.5, "PBEsol": 133.9, "LDA": 135.9}, {"member": "n = 8 (Al32Mg8Zr8N48)", "r²SCAN+rVV10": 126.9, "r²SCAN": 126.8, "PBEsol": 126.0, "LDA": 127.5}], "agreement": {"margin": 0.3, "all methods": {"on_each_member's_sign": {"agree": 3, "disagree": 0}, "on_each_pair's_order": {"agree": 3, "disagree": 0}}, "r²SCAN against r²SCAN+rVV10": {"on_each_member's_sign": {"agree": 3, "disagree": 0}, "on_each_pair's_order": {"agree": 3, "disagree": 0}, "mean_difference": -0.233, "mean_absolute_difference_as_percent_of_the_mean_size": 0.2, "mean_absolute_difference_in_changes_between_members_as_percent_of_their_mean_size": 1.1}, "PBEsol against r²SCAN+rVV10": {"on_each_member's_sign": {"agree": 3, "disagree": 0}, "on_each_pair's_order": {"agree": 3, "disagree": 0}, "mean_difference": -0.9, "mean_absolute_difference_as_percent_of_the_mean_size": 0.7, "mean_absolute_difference_in_changes_between_members_as_percent_of_their_mean_size": 0.0}, "LDA against r²SCAN+rVV10": {"on_each_member's_sign": {"agree": 3, "disagree": 0}, "on_each_pair's_order": {"agree": 3, "disagree": 0}, "mean_difference": 1.1, "mean_absolute_difference_as_percent_of_the_mean_size": 0.8, "mean_absolute_difference_in_changes_between_members_as_percent_of_their_mean_size": 5.6}}}]}